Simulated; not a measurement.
{"formula": "C32H32N2O4S4", "space_group": "P-1", "property": "effective masses", "method": {"name": "r²SCAN+rVV10 without spin–orbit coupling or phonons, as the bare bands' conductivity masses, averaged over each edge's carriers at 300 K", "program": "The DFT code and BoltzTraP2 26.3.1"}, "notes": ["A carrier's mass is the harmonic mean over directions.", "The distance to the next band is the least at one k-point, among the states within 0.1 eV of the edge.", "A density-of-states mass gives the effective density of states at 300 K, and can lie under the conductivity mass where a band isn't parabolic.", "Values are capped at 50 mₑ. A heavier mass is only rough, and the interpolation's noise can make it far too light.", "Coordinates of k are in the reciprocal axes of the conventional cell."], "caution": "Some of these results are doubtful; see the notes after them.", "values": {"electron_mass_mₑ": 3.3, "electron_masses_by_direction_mₑ": {"at 18° from b": 1.5, "at 19° from the normal to the bc plane": 4.3, "normal to the ab plane": "over 50"}, "electron_density_of_states_mass_mₑ": 2.4, "effective_density_of_conduction_states_at_300_K_per_cm3": 9.1e+19, "conduction_bottom_at": "zone-boundary point k = (−0.5, 0.5, 0.5)", "distance_to_the_next_conduction_band_eV": 0.31, "hole_mass_mₑ": 29, "hole_masses_by_direction_mₑ": {"at 7° from b": 15, "at 10° from the normal to the bc plane": 28, "normal to the ab plane": "over 50"}, "hole_density_of_states_mass_mₑ": 9.9, "effective_density_of_valence_states_at_300_K_per_cm3": 7.8e+20, "valence_top_at": "near k = (0.22, −0.49, 0.28)", "distance_to_the_next_valence_band_eV": 0.79}, "structure": {"cell": {"a": 5.03, "b": 5.376, "c": 27.312, "alpha": 92.12, "beta": 97.3, "gamma": 95.91}, "sites": [["C", "2i", -0.0483, 0.2835, 0.4415], ["C", "2i", -0.0645, 0.4377, 0.2395], ["C", "2i", 0.0736, 0.5278, 0.524], ["C", "2i", 0.2034, 0.2182, 0.721], ["C", "2i", 0.0264, 0.6974, 0.3101], ["C", "2i", 0.2292, 0.7179, 0.602], ["C", "2i", 0.2481, 0.9497, 0.9368], ["C", "2i", 0.1079, 0.4902, 0.2878], ["C", "2i", 0.3536, 0.2386, 0.8465], ["C", "2i", 0.1938, 0.7084, 0.9631], ["C", "2i", 0.3962, 0.5283, 0.6016], ["C", "2i", 0.4609, 0.3714, 0.8037], ["C", "2i", 0.577, 0.2044, 0.8885], ["C", "2i", 0.3191, 0.3877, 0.3152], ["C", "2i", 0.5164, 0.9675, 0.9161], ["C", "2i", 0.3982, 0.5235, 0.3601], ["H", "2i", 0.2335, 0.8074, 0.1269], ["H", "2i", 0.2446, 1.112, 0.9622], ["H", "2i", 0.2387, 0.8485, 0.6335], ["H", "2i", 0.0846, 0.9604, 0.9067], ["H", "2i", 0.0057, 0.7017, 0.9793], ["H", "2i", 0.0991, 0.1509, 0.4479], ["H", "2i", 0.1995, 0.3438, 0.8598], ["H", "2i", 0.254, 1.0558, 0.8322], ["H", "2i", 0.356, 0.6875, 0.9928], ["H", "2i", 0.5527, 0.5619, 0.8145], ["H", "2i", 0.1781, 0.5453, 0.9373], ["H", "2i", 0.3206, 1.045, 0.0537], ["H", "2i", 0.4836, 0.1961, 0.1092], ["H", "2i", 0.3881, 0.631, 0.0857], ["H", "2i", 0.6127, 0.267, 0.7895], ["H", "2i", 0.4121, 0.2261, 0.304], ["O", "2i", -0.0511, 0.282, 0.207], ["O", "2i", 0.3341, 0.045, 0.7141], ["N", "2i", 0.2508, 0.3861, 0.7624], ["S", "2i", 0.3259, 0.3496, 0.5466], ["S", "2i", 0.2103, 0.7756, 0.366]], "relaxed_in": "r²SCAN+rVV10", "starting_structure": "a measured one from the Crystallography Open Database"}, "ground_state": {"method": "r²SCAN+rVV10", "program": "dft", "energy_above_hull_meV_per_atom": 169, "magnetic_order": "none"}, "notes_on_the_results": {"notes": ["Electrons, whose edge lies at the zone-boundary point k = (−0.5, 0.5, 0.5): 1.50 mₑ at 18° from b, 4.30 at 19° from the normal to the bc plane and over 100000 normal to the ab plane, with a harmonic mean of 3.34. Their density-of-states mass, with all bands and valleys, is 2.36 mₑ. At the edge's own wavevector, the next band lies 0.35 eV higher. Among the states within 0.1 eV of the edge, that vertical distance falls to about 0.31 eV.", "Holes, whose edge lies at a point near k = (0.22, −0.49, 0.28): 14.6 mₑ at 7° from b, 28.1 at 10° from the normal to the bc plane and 76000 normal to the ab plane, with a harmonic mean of 28.9. Their density-of-states mass, with all bands and valleys, is 9.87 mₑ. At the edge's own wavevector, the next band lies 0.97 eV lower. Among the states within 0.1 eV of the edge, that vertical distance falls to about 0.79 eV.", "HSE06 puts the valence top near k = (−0.25, 0.5, 0.25), so the holes' masses may differ from these.", "The remaining notes are on the crystal's structure and ground state.", "The crystal's relaxation moved far from the starting structure.", "Its volume ends 9% smaller than in the measured structure from which it began. The calculation leaves out thermal and zero-point expansion.", "In our tests on crystals of molecules, so narrow a gap in r²SCAN+rVV10 was typically 25 to 40% narrower than HSE06's, which may itself be too narrow."], "on_the_method": {"known_error": "We have no test on crystals of molecules or on bands as narrow as its electrons' and holes', whose masses depend strongly on the functional, and whose real carriers often hop as small polarons."}}, "run_times": {"this_property": ["r²SCAN+rVV10 single point with band energies, 5 runs (74 atoms, 25 k-points): from 19 s (bands at 1 k-point) to 4.4 min (bands at 320 k-points) on 16 vCPUs (Intel Xeon), summing to 7.9 min.", "BoltzTraP2, band interpolation and Boltzmann transport (74 atoms, 3 bands, 102 irreducible k-points): 2 s on 4 vCPUs (Intel Xeon).", "Together these used 2.1 vCPU-hours."]}}